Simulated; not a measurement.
{"formula": "Pt(PO4)(OH)", "space_group": "P-1", "property": "relaxed structure and formation energy", "method": {"name": "r²SCAN", "program": "our DFT code", "known_error": "On oxides and halides in our tests, it missed measured formation enthalpies by 0.07 eV per atom and volumes by 1% on average. Its competing phases and elements may have used any of our builds. Put on one zero, their energies agreed within 0.13 meV per atom in nine of ten, but about one magnetic run in fifty ended in another state."}, "notes": ["A learned potential took the relaxation's first steps, and DFT finished it. No distortion of lower symmetry was looked for, except any that an order of spins or orbitals brings, so the crystal may be unstable against one.", "The values with spin–orbit coupling rest on a further run, with no atom moved. All the others leave it out. In our tests on six compounds, our DFT code and VASP differed by 0.01 eV per atom on average in the coupling's effect on the formation energy.", "The hull is built from a list of measured and predicted phases of these elements, in the same method. Most of those were relaxed by a learned potential and then loosely by DFT, which in a few left the potential's cell as it was.", "In our tests the cohesive energies of 22 transition metals missed by 0.4 eV per atom on average, and a compound carries its elements' errors in proportion.", "A label such as Pt1 counts that element's sites, in the structure's order.", "The formation energy is relative to fcc Pt, H₂ molecules, black P (measured enthalpies usually start from red P or else from white P, which lies higher) and O₂ molecules.", "Our list of phases has no other structure of this formula, so none was compared.", "In our tests on compounds of Rh, Ir, Pd, Pt or Au with oxygen or a halogen, the gap in r²SCAN was typically 30 to 50% narrower than HSE06's, which may itself be too wide."], "structure": {"cell": {"a": 5.146, "b": 5.221, "c": 7.169, "alpha": 107.22, "beta": 108.12, "gamma": 98.71}, "sites": [["Pt", "1a", 0, 0, 0], ["Pt", "1b", 0, 0, 0.5], ["H", "2i", 0.334, 0.9571, 0.3127], ["P", "2i", 0.3276, 0.6646, 0.7554], ["O", "2i", 0.0924, 0.6656, 0.8434], ["O", "2i", 0.1238, 0.8933, 0.2541], ["O", "2i", 0.2755, 0.3703, 0.5992], ["O", "2i", 0.3339, 0.878, 0.6416], ["O", "2i", 0.3779, 0.2504, 0.069]], "relaxed_in": "r²SCAN", "before_relaxation": {"source": "a guess, made by putting other elements into another crystal's structure, and relaxing or resizing it with learned potentials", "space_group": "P-1", "cell": {"a": 5.171, "b": 5.225, "c": 7.204, "alpha": 106.91, "beta": 108.25, "gamma": 99.21}, "sites": [["Pt", "1a", 0, 0, 0], ["Pt", "1b", 0, 0, 0.5], ["H", "2i", 0.3368, 0.9621, 0.3143], ["P", "2i", 0.3255, 0.6674, 0.7575], ["O", "2i", 0.0981, 0.6667, 0.8513], ["O", "2i", 0.1272, 0.8989, 0.2567], ["O", "2i", 0.2688, 0.3756, 0.5978], ["O", "2i", 0.3335, 0.8816, 0.6447], ["O", "2i", 0.3783, 0.2524, 0.0699]]}}, "values": {"formation_energy_eV_per_atom": -1.444, "energy_above_hull_meV_per_atom": 0, "cohesive_energy_eV_per_atom": 4.64, "band_gap_eV": 1.98, "gap_is_direct": true, "least_direct_gap_eV": 1.98, "density_g_per_cm3": 6.05, "volume_Å3_per_atom": 10.53, "magnetic_order": "none", "formation_energy_with_spin_orbit_eV_per_atom": -1.457, "band_gap_with_spin_orbit_eV": 1.98, "least_direct_gap_with_spin_orbit_eV": 2.01, "dimensions_of_bonding": 3, "is_polar": false, "nearest_neighbours_Å": {"H–O": 0.99, "P–O": 1.53, "Pt–O": 1.99}, "neighbours": {"Pt1 and Pt2": "6 O at 1.99 to 2.01 Å [PtO₆ octahedron, angles 84 to 96°]", "H": "1 O at 0.99 Å, facing 1 O at 1.68 Å (O–H···O 161°)", "P": "4 O (1 at 1.53, 2 at 1.54 and 1 at 1.57 Å)", "O1, O3, O4 and O5": "1 P at 1.53 to 1.57 Å and 1 Pt at 1.99 to 2.00 Å (P–O–Pt 126 to 136°)", "O2": "1 H at 0.99 Å and 2 Pt at 2.01 Å (Pt–O–Pt 126°)"}, "shortest_distances_of_other_pairs_Å": {"Pt–Pt": 3.58}, "lowest_mixture_of_other_formulas": [{"formula": "PtP2O7", "space_group": "P2_1/c", "share_of_atoms": 0.417, "formation_energy_eV_per_atom": -1.771, "structure_is_from": "the Materials Project"}, {"formula": "H3PO4", "space_group": "P2_1/c", "share_of_atoms": 0.333, "formation_energy_eV_per_atom": -1.61, "structure_is_from": "the Materials Project"}, {"formula": "PtO2", "space_group": "Pnnm", "share_of_atoms": 0.25, "formation_energy_eV_per_atom": -0.625, "structure_is_from": "the Materials Project"}], "energy_above_that_mixture_meV_per_atom": -13}, "notes_on_the_results": {"notes": ["Through its 6 O, each Pt shares corners with 2 Pt (Pt–O–Pt 126°) and 4 P. Through its 4 O, P shares corners with 4 Pt.", "The relaxed crystal is itself among the listed phases, one built by analogy with a form of SnHPO₅.", "No moments survive from a start with parallel spins.", "The band gap is direct, at the zone-boundary point k = (0.5, 0, 0). The valence bands are as high at a point near k = (0.41, 0.38, −0.48), to within 0.01 eV. Here k is in the reciprocal axes of the conventional cell."]}, "run_times": {"relaxation_and_ground_state": ["The learned potential PET-MAD, first guess at the structure, which DFT may not use (16 atoms): 11 s on 4 vCPUs (AMD EPYC).", "Our DFT code, r²SCAN single point, 2 runs (16 atoms): 10 s (245 k-points) and 20 s (72 k-points, spin-polarised) on 16 vCPUs.", "Our DFT code, r²SCAN single point (16 atoms, 45 k-points): 10 s on 4 vCPUs (Intel Xeon).", "Our DFT code, r²SCAN relaxation (16 atoms, 72 k-points, 6 steps): 6 s on 16 vCPUs (AMD EPYC).", "Our DFT code, r²SCAN single point with band energies, 2 runs (16 atoms, 72 k-points): 6 s (bands at 36 k-points) and 7 s (bands at 186 k-points) on 16 vCPUs (AMD EPYC).", "Our DFT code, r²SCAN+SOC single point with band energies (16 atoms, 45 k-points, bands at 11 k-points): 12 s on 16 vCPUs (Intel Xeon).", "Together these used 18 vCPU-minutes."]}}